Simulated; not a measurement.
{"property": "capture of carriers at a defect's level", "host": "monoclinic HfO₂", "formula": "HfO2", "space_group": "P2_1/c", "defect": "Ca on a site of Hf next to an interstitial Li", "symbol": "Ca_Hf–Li_i", "level": "(0/-1)", "series": ["Capture at the levels of Ca_Hf–Li_i in monoclinic HfO₂", "Capture at the (0/-1) level of Ca_Hf in monoclinic HfO₂, alone and with a neighbouring defect", "Capture at the (0/-1) level of Li_i in monoclinic HfO₂, alone and with a neighbouring defect"], "method": "Every value is calculated by DFT, and not measured, in our plane-wave PAW DFT code. Each is under its method's name: the screened hybrid HSE06; DD-r²SCAN, which is r²SCAN with a share of 1/ε∞ = 0.22 of unscreened exact exchange; the middle-range hybrid HISS; or plain r²SCAN, whose gap is too narrow. The cell has 144 sites, on r²SCAN's lattice, with one mean-value k-point and smooth cutoffs centred on 510 eV (HSE06 and HISS) and 540 eV (DD-r²SCAN and r²SCAN). Each charge's start came from a search of many sites, shapes and spins in r²SCAN and HSE06, on an earlier build. HSE06 relaxed those starts. To find two states that a downhill path joins, one charge's structure is then given the other charge and relaxed. Each method relaxed both states at those spins, and followed each along the line through the minima, with closed shells kept unpolarised. Lower electronic states were searched for at both minima's structures, and not at the other points. The points take a looser SCF tolerance than the default, which moved a test's energy by under 0.2 meV. Where the carrier leaves its orbital on the defect, the difference of the two curves is extended as a straight line. Levels have Kumagai and Oba's correction (Phys. Rev. B 89, 195205), and count from that method's own band edges. The ions beyond the cell are added, as a second vibration that a point charge displaces, to the relaxation energies, Huang–Rhys factors, light, barriers and cross-sections. Cross-sections follow Alkauskas, Yan and Van de Walle (Phys. Rev. B 90, 075202), on each method's anharmonic curves. All take HSE06's electron–phonon coupling with the bands within 26 meV of the edge, uncorrected for the cell's charge, and a point charge's Sommerfeld factor at HSE06's harmonic mean mass. That analysis is by our own code. There is no spin–orbit coupling, dispersion term, vibrational entropy or narrowing of the gap by vibrations.", "lab_check": {"result": "This kind missed most of the marks that were set before it was compared with measurements. Only its levels passed. The figures are HSE06's, mostly for Si, Ge and GaN, and no gate oxide or silicon nitride was checked.", "levels": "Passed in HSE06 and DD-r²SCAN, and missed in the other two. 55 of 57 were found, and missed by 0.13 eV on average (10% of the gap), and by up to 0.67. DD-r²SCAN's missed by 0.13, HISS's by 0.18 and r²SCAN's by 0.28. Differences within a host missed by 0.14 eV, which is 90% of their mean size, though those over 0.2 eV had the right sign in 93% of pairs. The only three in oxides (Ga₂O₃ and ZnO) were all about 0.4 eV too shallow (34 to 71% of their depth). HSE06's gaps of GaN and AlN are 8% too narrow, and the other hybrids' 5 to 16% too wide. Oxides' gaps may be further off.", "relaxation_energies": "Missed. 20 were too large by 0.17 eV on average (53% of the measured mean), as an offset and not a factor, and the other hybrids' were larger still. In GaN about 0.07 eV of that comes from how the measured ones are defined. Changes within a host were good to 28%, and those over 0.1 eV had the right sign in 96% of pairs. Ten phonon energies were 37% too low, largely as they leave out the ions beyond the cell.", "light": "Missed. All 16 energies were too low, by 0.45 eV on average (17%; DD-r²SCAN's missed by 12% and HISS's by 11%) and by up to 1.3 in ZnO, though changes over 0.2 eV within a host all had the right sign. Ten widths in GaN were within 11% on average, but their order was unreliable.", "cross_sections": "Missed badly. 30 of 44 got a value. The 16 that release under three times their relaxation energy were off by a median factor of 10, and by up to 10⁵. The other 14 were off by a median factor of about 6,000, and by up to 10¹⁰ or more, nearly all too low, as were all 7 at attractive centres.", "barriers": "Missed. The cross-sections' own had a value for only 11, which missed by 0.02 eV on average, or as much as their size. Of the 16 classical barriers on the curves, 8 were under 0.1 eV, and the rest were 0.12 to 2.3 eV. So a high barrier or a small cross-section here doesn't show that the real capture is slow."}, "known_error": "A random sample, of 69 levels of 25 defects, was repeated in HSE06 in a cell about twice as large, at one k-point. In gaps over 2 eV the levels moved by 0.3% of the gap on average, the relaxation energies by 1.5% of their mean and the barriers by 5% of theirs. In narrower gaps those were 1.3%, 7% and 27%, the last mostly in a few cases. Cross-sections typically moved under twofold, but at worst by over 10⁵ (in Ge). By the later, fuller set of those repeats, about one in nine distances between the minima, and one in seven Huang–Rhys factors, moved by 10% or more. Searching 26 crossings in all coordinates changed their barriers by about 20% of their mean, and lowered 5 by over 0.1 eV. In a small cell, VASP's HSE06 repeated 172 sums of the two relaxation energies to 0.3% of their mean in the wider gaps, and to 0.5% in the narrower. In one more it ended in another electronic state, and was 55% higher. A barrier that rests on an extended curve is rough. Searching 61 defects again, with three times the random moves, found a lower state at 7 of their 183 stable charges (4%).", "definitions": "Q is the mass-weighted distance along the straight line from the higher charge's minimum (x = 0) to the lower's (x = 1). A charge's relaxation energy is its energy at the other's structure above its own minimum. Its phonon energy is from the cell's curvature along Q about that minimum, and its Huang–Rhys factor counts the phonons in its relaxation. A barrier on the curves is the least classical energy at which the two states meet, with the carrier at its band's edge. Tunnelling or a crossing off the line can make a real activation energy far lower, and a repulsive centre's field adds to it. Marcus's is (released − λ)²/4λ, for the mean relaxation energy λ, where the two are within twofold. A capture is inverted if it releases more than the final charge's relaxation energy. Light's energies are vertical ones, between the level and that band's edge. They're given where they lie in the gap and both charges keep the carrier on the defect, and don't show that it glows. A width is at half height, for a Gaussian. It takes one vibration along the line for all those in the cell, and so is narrower than they would give wherever soft and stiff ones both take part. A cross-section is for direct capture by many phonons alone, into one final structure, and is the coefficient over √(3kT/m), with the density-of-states mass. It leaves out capture through excited or hydrogen-like states, other vibrations, Auger capture and light, so a real one can be far larger. The carrier is taken to be in its band, though many oxides trap holes by themselves. A host's atom between the sites, with an empty site beside it, has sometimes just swung aside by about 1 Å, with its bonds whole. A small v is a vacancy.", "notes_with_values_in_HSE06_unless_they_name_another_method": ["In this host HSE06 traps a hole with no defect, about 0.11 eV from its band's edge. So a defect binds one only by as much as its level is deeper than that.", "Some of these results are doubtful; see the notes after them."], "band_gap_eV": {"HSE06": 5.72, "DD-r²SCAN": 6.58, "HISS": 6.58, "r²SCAN": 4.59}, "level_above_valence_band_eV": {"HSE06": 0.66, "DD-r²SCAN": 1.1, "HISS": 1.14}, "distance_between_the_minima_u½Å": {"HSE06": 3.36, "DD-r²SCAN": 3.57, "HISS": 4.54}, "longest_move_of_an_atom_Å": {"HSE06": 0.31, "DD-r²SCAN": 0.29, "HISS": 0.71}, "part_of_each_relaxation_energy_from_ions_beyond_the_cell_eV": 0.28, "states": [{"charge": 0, "net_spin_μB": 1, "structure_in_HSE06": "One Ca lies on a 7-fold site of Hf, with 7 O at 2.21 to 2.41 Å and 1 Li at 2.33 Å. One Li lies between the sites, with 5 O at 1.87 to 2.34 Å, 1 Ca at 2.33 Å and 1 Hf at 2.61 Å. Those two atoms are 2.33 Å apart.", "relaxation_is_a_rough_one_from_an_extended_curve_in": "HSE06, DD-r²SCAN and HISS", "relaxation_energy_eV": {"HSE06": 1.19, "DD-r²SCAN": 1.12, "HISS": 1.34}, "phonon_energy_meV": {"HSE06": 27, "DD-r²SCAN": 27, "HISS": 23}, "Huang_Rhys_factor": {"HSE06": 37.0, "DD-r²SCAN": 35.0, "HISS": 49.0}}, {"charge": -1, "net_spin_μB": 0, "structure_in_HSE06": "One Ca lies on a 7-fold site of Hf, with 7 O at 2.22 to 2.41 Å and 1 Li at 2.33 Å. One Li lies between the sites, with 5 O at 1.87 to 2.27 Å, 1 Ca at 2.33 Å and 1 Hf at 2.62 Å. Those two atoms are 2.33 Å apart.", "relaxation_energy_eV": {"HSE06": 1.54, "DD-r²SCAN": 1.53, "HISS": 1.61}, "phonon_energy_meV": {"HSE06": 29, "DD-r²SCAN": 29, "HISS": 25}, "Huang_Rhys_factor": {"HSE06": 46.0, "DD-r²SCAN": 47.0, "HISS": 56.0}}], "electron_capture": {"reaction": "Ca_Hf–Li_i(0) + e⁻ → Ca_Hf–Li_i(-1)", "centre": "neutral", "energy_released_eV": {"HSE06": 5.06, "DD-r²SCAN": 5.48, "HISS": 5.44}, "barrier_on_the_curves_eV": {"HISS": "over 2.5"}, "Marcus's_barrier_eV": {"HSE06": "over 2.5", "DD-r²SCAN": "over 2.5", "HISS": "over 2.5"}, "emitted_light_eV": {"HSE06": 3.52, "DD-r²SCAN": 3.95, "HISS": 3.82}, "its_width_at_0_K_eV": {"HSE06": 0.62, "DD-r²SCAN": 0.59, "HISS": 0.54}, "doubts_on_the_cross_section": "In HSE06 the capture releases over three times its relaxation energy, where one vibration gives far too little, and other routes usually take over.", "direct_multiphonon_cross_section_at_300_K_cm²": {"HSE06": "under 1e-24", "DD-r²SCAN": "under 1e-24"}, "in_HSE06": {"coupling_eV_per_u½Å": 0.0049, "coupling_taken_at": "Ca_Hf–Li_i(0)", "Sommerfeld_factor_at_300_K": 1.0}}, "hole_capture": {"reaction": "Ca_Hf–Li_i(-1) + h⁺ → Ca_Hf–Li_i(0)", "centre": "attractive", "energy_released_eV": {"HSE06": 0.66, "DD-r²SCAN": 1.1, "HISS": 1.14}, "barrier_rests_on_an_extended_curve_in": "HSE06, DD-r²SCAN and HISS", "barrier_on_the_curves_eV": {"HSE06": 0.06, "DD-r²SCAN": 0.0, "HISS": 0.01}, "Marcus's_barrier_eV": {"HSE06": 0.09, "DD-r²SCAN": 0.01, "HISS": 0.02}, "absorbed_light_that_frees_the_carrier_eV": {"HSE06": 2.2, "DD-r²SCAN": 2.63, "HISS": 2.75}, "doubts_on_the_cross_section": "A value over 1.4e-14 cm² passes what s-wave scattering allows at 300 K, so it only shows that the capture is very fast.", "direct_multiphonon_cross_section_at_300_K_cm²": {"HSE06": 2.2e-13, "DD-r²SCAN": 3.2e-12}, "its_range_among_the_hybrids_in_decades": 1.2, "in_HSE06": {"coupling_eV_per_u½Å": 0.064, "coupling_taken_at": "Ca_Hf–Li_i(0)", "Sommerfeld_factor_at_300_K": 15.0, "coefficient_at_300_K_cm³_per_s": 1.5e-06, "cross_section_cm²": {"150 K": 2.2e-13, "450 K": 2.2e-13}, "its_activation_energy_near_300_K_eV": 0.0}}, "agreement_between_methods": {"the_level_lies": {"in the gap's lower half": "HSE06, DD-r²SCAN and HISS"}, "the_lower_barrier_on_the_curves_is": {"the hole's": "HSE06, DD-r²SCAN and HISS"}, "the_electron's_capture_is": {"inverted": "HSE06, DD-r²SCAN and HISS"}, "the_hole's_capture_is": {"not inverted": "HSE06, DD-r²SCAN and HISS"}, "range_of_λ_among_the_hybrids_as_percent_of_its_mean": 11}, "atoms_in_HSE06": {"orbital_that_takes_the_carrier": "By Löwdin's projections at x = 0.5 and one k-point, which can make like atoms differ, it has 44% on O8 (mostly p) and 31% on O11 (mostly p), and 11% on the half of the atoms that is furthest from the defect.", "bonds_and_near_distances_that_change_most_Å_from_0_to_-1": ["O8–O11 2.29 → 2.71", "O8–Ca1 2.359 → 2.232", "Hf3–O8 2.120 → 2.001", "O12–Hf2 2.124 → 2.228", "Hf3–O13 2.196 → 2.288", "Hf3–O10 2.155 → 2.240", "Hf2–O8 2.071 → 1.993"], "columns": "atom | place at x = 0, in Å from the defect's middle | move to x = 1, in Å | moments at x = 0 and 1, in μB | Bader charges likewise", "nearest_atoms": ["Ca1 | -0.78 0.17 0.85 | 0.01 0.02 -0.01 | 0.02 0.00 | 1.56 1.55", "Li1 | 0.78 -0.17 -0.85 | -0.04 -0.04 -0.04 | 0.00 0.00 | 0.88 0.88", "O1 | 1.55 -1.69 -1.63 | 0.01 -0.02 -0.03 | 0.00 0.00 | -1.41 -1.42", "O2 | 1.01 0.76 -2.58 | 0.00 -0.01 -0.01 | 0.00 0.00 | -1.41 -1.41", "O3 | 1.24 -0.86 0.96 | 0.00 -0.01 -0.05 | 0.01 0.00 | -1.40 -1.40", "O4 | 0.62 1.68 -0.09 | 0.01 0.00 -0.05 | 0.01 0.00 | -1.40 -1.39", "O5 | -2.31 1.44 1.82 | -0.04 -0.02 -0.01 | 0.00 0.00 | -1.41 -1.41", "O6 | -1.82 -1.47 1.96 | 0.00 0.00 -0.01 | 0.00 0.00 | -1.39 -1.39", "O7 | -1.25 -1.33 -0.81 | 0.01 0.00 -0.02 | 0.00 0.00 | -1.43 -1.43", "O8 | 0.16 0.88 2.89 | 0.01 0.01 -0.15 | 0.54 0.00 | -1.02 -1.35", "O9 | -1.82 1.30 -1.01 | 0.00 0.01 -0.01 | 0.00 0.00 | -1.41 -1.41", "Hf1 | 2.85 -0.26 -2.44 | 0.00 0.00 0.00 | 0.00 0.00 | 2.75 2.74", "Hf2 | -1.14 2.44 3.31 | 0.08 -0.09 0.01 | 0.00 0.00 | 2.76 2.75", "Hf3 | 1.93 -0.28 2.85 | -0.10 0.06 -0.04 | 0.01 0.00 | 2.77 2.76", "O10 | 3.51 -1.38 1.88 | -0.01 0.00 -0.01 | 0.00 0.00 | -1.41 -1.42", "O11 | -0.20 1.57 5.05 | -0.13 0.18 0.22 | 0.36 0.00 | -1.14 -1.36", "O12 | -2.12 3.89 4.51 | -0.01 0.02 -0.01 | 0.00 0.00 | -1.41 -1.41", "O13 | 3.01 -1.29 4.47 | -0.01 0.01 0.00 | 0.00 0.00 | -1.41 -1.41", "O14 | -0.68 0.89 7.72 | -0.05 -0.09 0.10 | 0.02 0.00 | -1.36 -1.36"]}, "curves_in_HSE06": {"columns": "x | Q in u½Å | the cell's energy in eV above its own minimum, of Ca_Hf–Li_i(0) | of Ca_Hf–Li_i(-1). Brackets mark a point that the curve leaves out, as one charge's electrons are changing their state there or before it, and a dash one that wasn't obtained.", "points": ["-1.38 | -4.63 | 2.637 | (8.112)", "-1.06 | -3.55 | 1.432 | 5.933", "-0.73 | -2.44 | 0.627 | 4.033", "-0.39 | -1.32 | 0.170 | 2.528", "0.00 | 0.00 | 0.000 | 1.255", "0.25 | 0.84 | 0.059 | 0.691", "0.50 | 1.68 | 0.215 | 0.301", "0.75 | 2.52 | (0.403) | 0.074", "1.00 | 3.36 | (0.499) | 0.000", "1.34 | 4.51 | (0.657) | 0.135", "1.73 | 5.80 | (1.099) | 0.594", "2.12 | 7.12 | – | 1.396", "2.53 | 8.52 | – | 2.598"]}, "host_crystal": {"primitive_cell_Å": ["5.1136 0.0000 -0.0068", "0.0000 5.1816 0.0000", "-0.8647 0.0000 5.2237"], "supercell_matrix": [[-1, 2, -1], [1, 2, 1], [2, -1, -1]], "nearest_image_Å": 12.4, "means_over_directions_in_r²SCAN": {"optical_permittivity": 4.55, "static_permittivity": 17.6, "mean_longitudinal_optical_phonon_meV": 83}, "masses_of_one_band_and_valley_in_HSE06": {"electron": {"density_of_states": 1.6, "harmonic_mean": 1.3}, "hole": {"density_of_states": 3.1, "harmonic_mean": 2.7}}}, "notes_on_the_results": {"notes_with_values_in_HSE06_unless_they_name_another_method": ["Ca_Hf–Li_i(0) is never the lowest charge (a negative U), by at least 0.31 eV: +1 and -1 are equal at 0.97 eV from the valence band's edge.", "In HISS an atom ended over 0.25 Å from its start, so the values are for another structure than HSE06's.", "In HISS an atom moves by over 0.6 Å, so one straight vibration describes the change only roughly.", "In r²SCAN a carrier spread over the cell on relaxing, so there are no values."]}, "run_times": ["HSE06 relaxation and search for lower electronic states in our DFT code, 3 runs (145 atoms): 29 to 39 s each on one H100.", "HSE06 in our DFT code: both charges' relaxations, the points of both curves, and the searches for lower electronic states (145 atoms): 272 s on one H100.", "HSE06 relaxation of the perfect supercell, and band edges in the primitive cell, in our DFT code (144 atoms): 19 s on one H200.", "HSE06 electron–phonon couplings with the band edges in our DFT code (145 atoms): 136 s on one H100.", "DD-r²SCAN in our DFT code: both charges' relaxations, the points of both curves, and the searches for lower electronic states (145 atoms): 326 s on one H100.", "DD-r²SCAN relaxation of the perfect supercell, and band edges in the primitive cell, in our DFT code (144 atoms): 17 s on one H200.", "HISS in our DFT code: both charges' relaxations, the points of both curves, and the searches for lower electronic states (145 atoms): 439 s on one H100.", "HISS relaxation of the perfect supercell, and band edges in the primitive cell, in our DFT code (144 atoms): 49 s on one H200.", "r²SCAN in our DFT code: both charges' relaxations, the points of both curves, and the searches for lower electronic states (145 atoms): 1,155 s on 32 vCPUs (Intel Xeon 6975P-C).", "r²SCAN relaxation of the perfect supercell, and band edges in the primitive cell, in our DFT code (144 atoms): 20 s on 32 vCPUs (AMD EPYC)."]}